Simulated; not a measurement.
{"formula": "La3Ni4Si2", "space_group": "C2/m", "property": "orbital make-up of the electronic states", "method": {"name": "r²SCAN, with Löwdin's projections of the states", "program": "our DFT code", "known_error": "In our tests on 61 crystals, our DFT code and VASP agreed within 0.05 eV on a centre and 1 point on a share nine times in ten, but another choice of orbitals often changes a share by 10 to 60% of itself, and typically moves a centre by 0.1 eV, or by 0.3 for an early metal's d and 0.7 for a metal's p."}, "notes": ["Our DFT code projects the states on free atoms' orbitals, made orthogonal by Löwdin's method, and our own script averages over energy, so counts and shares are approximate.", "A shell's centre is the mean energy of the middle 80% of its filled states, over all its element's atoms, and its marks are the means around their 10% and 90% points. Its count includes its share of the bonds, so a formally empty shell has one too.", "Energies are from the Fermi level, and states are counted down to −12 eV, or −17 for La 5d and Si 3p. A shell may have gaps between its marks, so its centre is a mean and needn't be a level. Weight in a distant band can pull a mark far out, and the centre too.", "Densities of states are of both spins, and are converged to about 5%, except beside narrow peaks and in dips. Those at the Fermi level are averaged over about 0.1 eV, so beside a steep edge they take in its tail.", "The rest of the states lies in shells that aren't named, such as most elements' outer s, or in no orbital, as between the atoms. Most metals' empty p shells aren't projected on, so their neighbours' counts and shares take in part of that weight.", "The d shell of La is wide enough to take in part of the neighbours' states, so its weight in the filled states and at the Fermi level can be too high.", "The f shell of La is empty in the free atom, so its count is mixed in from other states, and its weight in the filled states and at the Fermi level depends much on the projection."], "structure": {"cell": {"a": 11.318, "b": 4.048, "c": 8.342, "beta": 112.25}, "sites": [["La", "2a", 0, 0, 0], ["La", "4i", 0.3737, 0, 0.3046], ["Ni", "4i", 0.1696, 0, 0.4386], ["Ni", "4i", 0.2782, 0, 0.9347], ["Si", "4i", 0.3453, 0, 0.6963]], "relaxed_in": "r²SCAN", "starting_structure": "a calculated one from the Alexandria database"}, "values": {"filled_shells": {"La 5d": {"electrons_per_atom": 2.3, "centre_eV": -2.27, "lower_mark_eV": -5.9, "upper_mark_eV": -0.3}, "La 4f": {"electrons_per_atom": 0.2, "centre_eV": -1.71, "lower_mark_eV": -3.7, "upper_mark_eV": -0.3}, "Ni 3d": {"electrons_per_atom": 8.9, "centre_eV": -2.01, "lower_mark_eV": -3.2, "upper_mark_eV": -1.0}, "Si 3p": {"electrons_per_atom": 3.0, "centre_eV": -3.01, "lower_mark_eV": -4.8, "upper_mark_eV": -0.7}}, "states_at_the_fermi_level_per_eV_per_atom": 0.79, "mean_states_per_eV_per_atom_in_ranges_from_the_fermi_level": {"−1.5 to 0 eV": 0.98, "−0.3 to 0 eV": 0.74, "0 to 0.3 eV": 0.69, "0 to 1.5 eV": 0.73}, "shares_at_the_fermi_level_percent": {"Ni 3d": 34, "La 5d": 33, "Si 3p": 16, "La 4f": 4, "the rest": 13}, "states_at_the_fermi_level_per_eV_per_atom_of_its_element": {"La 5d": 0.78, "La 4f": 0.094, "Ni 3d": 0.6, "Si 3p": 0.58}}, "ground_state": {"method": "r²SCAN", "program": "our DFT code", "energy_above_hull_meV_per_atom": 37, "magnetic_order": "none"}, "notes_on_the_results": {"notes": ["Within 1.5 eV of the Fermi level the density of states, per eV and atom and averaged over about 0.1 eV, is highest (2.34) at the lower end of that range. Within 1.5 eV of the Fermi level it is lowest (0.48) at −0.85 eV."]}, "run_times": {"this_property": ["Our DFT code, r²SCAN single point with density of states (9 atoms, 500 k-points, 2,601-point k-mesh for the density of states): 50 s on 16 vCPUs (AMD EPYC)."]}}